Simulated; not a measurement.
{"formula": "BaLa2In2Se7", "space_group": "Pbam", "property": "electric field gradients and quadrupole couplings", "method": {"name": "r²SCAN+rVV10", "program": "dft", "known_error": "In our tests on 74 crystals, 83 quadrupole couplings of various elements lay typically 10% from the measured ones, and within 25% four times in five, though small ones can be far off."}, "notes": ["The gradients are for atoms at rest. Vzz is the tensor's principal value of largest size. A coupling is the size of eQVzz/h, for the isotope's tabulated quadrupole moment Q (Stone, IAEA, INDC(NDS)-0833, 2021). A site's number counts its element's sites in the structure's order.", "Spin–orbit coupling is left out, which can move the gradients at and beside In. In our tests it moved some heavy elements' by next to nothing, and Bi's in Bi₂Se₃ by over half.", "The remaining notes are on the crystal's structure and ground state.", "The gap in r²SCAN+rVV10 is typically 20 to 30% too narrow, by our tests."], "caution": "Some of these results are doubtful; see the notes after them.", "structure": {"cell": {"a": 12.138, "b": 12.955, "c": 4.207}, "sites": [["Ba", "2a", 0, 0, 0], ["La", "4g", 0.1184, 0.3566, 0], ["In", "4h", 0.2132, 0.6207, 0.5], ["Se", "2d", 0, 0.5, 0.5], ["Se", "4g", 0.1409, 0.717, 0], ["Se", "4h", 0.08, 0.1939, 0.5], ["Se", "4h", 0.2109, 0.9344, 0.5]], "relaxed_in": "r²SCAN+rVV10", "starting_structure": "a calculated one from the Open Quantum Materials Database"}, "values": {"sites": {"Ba": {"Vzz_1e21_V_per_m2": 1.09, "asymmetry": 0.16, "isotope": "137Ba", "quadrupole_coupling_size_MHz": 6.21, "highest_NQR_line_MHz": 3.12}, "La": {"Vzz_1e21_V_per_m2": -7.25, "asymmetry": 0.77, "isotope": "139La", "quadrupole_coupling_size_MHz": 36.1, "highest_NQR_line_MHz": 7.25}, "In": {"Vzz_1e21_V_per_m2": 6.1, "asymmetry": 0.75, "Vzz_axis": "towards a neighbouring Se", "isotope": "115In", "quadrupole_coupling_size_MHz": 114, "highest_NQR_line_MHz": 18.1}, "Se1": {"Vzz_1e21_V_per_m2": -2.5, "asymmetry": 0.81}, "Se2": {"Vzz_1e21_V_per_m2": -16.5, "asymmetry": 0.73}, "Se3": {"Vzz_1e21_V_per_m2": 8.83, "asymmetry": 0.03}, "Se4": {"Vzz_1e21_V_per_m2": 17.4, "asymmetry": 0.14}}}, "ground_state": {"method": "r²SCAN+rVV10", "program": "dft", "energy_above_hull_meV_per_atom": 0, "magnetic_order": "none"}, "notes_on_the_results": {"notes": ["By Löwdin's projections, In's p orbital along the axis of Vzz holds 0.55 electrons, and the two across it 0.56 each on average. These counts move charge from anions to cations, so they compare only between sites with like neighbours, and to about 0.03 electron. In our tests an imbalance of under 0.2 electron followed the gradient poorly.", "Where the asymmetry is near 1, Vzz's sign and axis say little."]}, "run_times": {"this_property": ["r²SCAN+rVV10 single point with electric field gradients (24 atoms, 81 k-points): 23 s on 16 vCPUs (AMD EPYC).", "r²SCAN+rVV10 single point (24 atoms, 81 k-points): 38 s on 16 vCPUs (AMD EPYC).", "Together these used 16 vCPU-minutes."]}}